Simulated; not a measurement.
{"formula": "K2NaPu3O12", "space_group": "R-3m", "property": "effective masses", "method": {"name": "r²SCAN without spin–orbit coupling or phonons, as the bare bands' conductivity masses, averaged over each edge's carriers at 300 K", "program": "The DFT code and BoltzTraP2 26.3.1"}, "notes": ["A carrier's mass is the harmonic mean over directions.", "The distance to the next band is the least at one k-point, among the states within 0.1 eV of the edge.", "The masses are averaged over magnetic domains.", "A density-of-states mass is that of one band with both spins which would hold as many carriers.", "The moments are held in their order, which a real crystal may have lost at 300 K. Another order, even of nearly the same energy, can halve or double a heavy mass.", "Values are capped at 50 mₑ. A heavier mass is only rough, and the interpolation's noise can make it far too light.", "In reality an actinide's 5f bands are much changed by spin–orbit coupling and by correlation, which are left out, so the figures for any edge that is made of them are only a rough guide.", "Coordinates of k are in the reciprocal axes of the conventional cell.", "The remaining notes are on the crystal's structure and ground state.", "A partly filled 5f shell has several states in r²SCAN, and a calculation can end in one that is up to 0.1 eV per atom above the lowest, with another gap and another ranking of the magnetic orders.", "r²SCAN puts the filled 5f levels of plutonium too high and the empty ones too low, so the real gap may be much wider than r²SCAN's, as it was by 1.5 to 2 eV in our tests of three dioxides.", "With spin–orbit coupling a gap in r²SCAN is usually too narrow, so it needn't be nearer the real one than the gap without.", "r²SCAN can choose the wrong magnetic order, or give one to a crystal that really has none."], "caution": "Some of these results are doubtful; see the notes after them.", "structure": {"cell": {"a": 7.891, "c": 16.293}, "sites": [["K", "6c", 0, 0, 0.3934], ["Na", "3a", 0, 0, 0], ["Pu", "9d", 0.5, 0, 0.5], ["O", "18h", 0.1289, 0.8711, 0.1428], ["O", "18h", 0.1383, 0.8617, 0.726]], "relaxed_in": "r²SCAN", "starting_structure": "a calculated one from the Alexandria database"}, "values": {"electron_mass_mₑ": 2.4, "electron_masses_by_direction_mₑ": {"in the ab plane": 1.6, "along c": "over 50"}, "electron_density_of_states_mass_mₑ": 3.4, "effective_density_of_conduction_states_at_300_K_per_cm3": 1.6e+20, "conduction_bottom_at": "zone-boundary point k = (0, 0, 1.5)", "distance_to_the_next_conduction_band_of_its_spin_eV": 0.25, "distance_to_the_conduction_bottom_of_the_other_spin_eV": 0.07, "hole_mass_mₑ": 3.8, "hole_masses_by_direction_mₑ": {"in the ab plane": 4.6, "along c": 2.8}, "hole_density_of_states_mass_mₑ": 2.5, "effective_density_of_valence_states_at_300_K_per_cm3": 9.8e+19, "valence_top_at": "zone-boundary point k = (0, 0, 1.5)", "distance_to_the_next_valence_band_of_its_spin_eV": 0.16, "distance_to_the_valence_top_of_the_other_spin_eV": 0.08}, "ground_state": {"method": "r²SCAN", "program": "dft", "energy_above_hull_meV_per_atom": 79, "magnetic_order": "ferrimagnetic", "kind_of_order_is_decided_in_this_method": false}, "notes_on_the_results": {"notes": ["Electrons, whose edge lies at the zone-boundary point k = (0, 0, 1.5): 1.58 mₑ in the ab plane and 51000 along c, with a harmonic mean of 2.37. Their density-of-states mass, that of one band with both spins which would hold as many carriers as all their valleys do, is 3.43 mₑ. At the edge's own wavevector, the next band of its spin lies 0.36 eV higher. Among the states within 0.1 eV of the edge, that vertical distance falls to about 0.25 eV. The other spin's edge lies about 0.07 eV higher.", "The gap of these bands, 1.15 eV, is well under HSE06's, 2.49, so their edges may be other states than the real ones, or have other shapes.", "The remaining notes are on the crystal's structure and ground state.", "The ground state's moments on plutonium are the spins alone, without the orbital moments that spin–orbit coupling brings. The real moments on plutonium, and their order, may be quite different, or they may vanish.", "The magnetic order is undecided, since the lowest states are too close to rank with confidence."], "on_the_method": {"known_error": "We have no test on magnets or on bands as narrow as its holes', whose masses depend strongly on the functional, and whose real carriers often hop as small polarons."}}, "run_times": {"this_property": ["r²SCAN single point with band energies, 5 runs (18 atoms, 196 k-points, spin-polarised): from 71 s (bands at 1 k-point) to 2.2 min (bands at 320 k-points) on 16 vCPUs (Intel Xeon), summing to 9.0 min.", "BoltzTraP2, band interpolation and Boltzmann transport (18 atoms, 13 bands, 235 irreducible k-points): 7 s on 4 vCPUs (Intel Xeon).", "Together these used 2.4 vCPU-hours."]}}